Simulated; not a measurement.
{"formula": "NbFeIrPt", "space_group": "I-4m2", "property": "magnetic moments under pressure", "method": {"name": "r²SCAN, from cells of slightly less and more volume with the shape and atoms relaxed, at 0 K", "program": "dft", "known_error": "In our tests of r²SCAN on three strongly magnetic metals, the net moment's fall with pressure was within 12% of the measured one in two of them, but three times too small in YFe₂, and in 29 crystals whose d ln m/d ln V was 1 or more, another meta-GGA found no magnetic order in half, and typically differed by a factor of two in the rest."}, "notes": ["The values leave out spin–orbit coupling.", "The remaining notes are on the crystal's structure and ground state.", "r²SCAN puts the magnetic metals Cr, Fe and Co too low in energy beside many of their compounds, so one that has been made can seem unstable, most of all where that element is among its competing phases.", "r²SCAN can give a metal moments that are too large, or that the real one lacks, and can choose the wrong order."], "structure": {"cell": {"a": 3.926, "c": 7.665}, "sites": [["Nb", "2a", 0, 0, 0], ["Fe", "2b", 0, 0, 0.5], ["Ir", "2c", 0, 0.5, 0.25], ["Pt", "2d", 0, 0.5, 0.75]], "relaxed_in": "r²SCAN", "starting_structure": "a calculated one from the Alexandria database"}, "values": {"log_moment_slope_with_log_volume": 0.78, "hydrostatic_bulk_modulus_GPa": 251}, "ground_state": {"method": "r²SCAN", "program": "dft", "energy_above_hull_meV_per_atom": 9, "magnetic_order": "ferromagnetic"}, "notes_on_the_results": {"notes": ["With 2% less and more volume (steps of 0.02 in ln V), and the shape and atoms relaxed, in the same magnetic order, the pressure changes by +5.26 and −4.79 GPa, which is a bulk modulus of 251 GPa. Each 1% of volume changes a by 0.37% and c by 0.26%.", "The integral of the spin density's size, which is 0.96 μB per atom, changes by −1.58% when squeezed and by +1.54% when stretched, so d ln m/d ln V is 0.78. The net moment changes by −0.036 and +0.037 μB per formula unit."]}, "run_times": {"this_property": ["r²SCAN relaxation in a fixed cell, 5 runs (4 atoms, 3,456 k-points, spin-polarised, 1 step): 11 to 29 s each on 16 vCPUs, summing to 1.8 min."]}}